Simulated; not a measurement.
{"formula": "Cs3Er2I9", "space_group": "P6_3/mmc", "property": "effective masses", "method": {"name": "r²SCAN+rVV10 without spin–orbit coupling or phonons, as the bare bands' conductivity masses, averaged over each edge's carriers at 300 K", "program": "Our DFT code and BoltzTraP2 26.3.1", "known_error": "We have no test with 4f electrons in the core, and in our tests against HSE06 with spin–orbit coupling, r²SCAN's mean masses were 8% off for the electrons of 12 semiconductors and 13% off for the holes of nine, which were mostly too light."}, "notes": ["A carrier's mass is the harmonic mean over directions.", "The distance to the next band is the least at one k-point, among the states within 0.1 eV of the edge.", "Spin–orbit coupling on its heavy atoms can change the masses markedly.", "Real 4f levels, which are left out, can lie within the gap, and then take the place of a band edge.", "The remaining notes are on the crystal's structure and ground state.", "Er is calculated as trivalent, with its 4f electrons held in the core, so their moment and levels are left out. Its PAW file is pslibrary's, regenerated with an added f projector that was set by agreement with VASP.", "The gap in r²SCAN+rVV10 is usually too narrow, but the 4f levels that are left out, above all Pr's and Tb's, can really lie inside a wide gap, and make the real one narrower still.", "With spin–orbit coupling a gap in r²SCAN+rVV10 is usually too narrow, so it needn't be nearer the real one than the gap without.", "The ground state's values with spin–orbit coupling are our DFT code's without it, plus the changes that VASP finds in r²SCAN, since our DFT code can't add it with our PAW files that hold 4f electrons in the core."], "caution": "The crystal's structure or ground state is in some doubt; see the notes after the results.", "structure": {"cell": {"a": 8.324, "c": 20.943}, "sites": [["Cs", "2b", 0, 0, 0.25], ["Cs", "4f", "1/3", "2/3", 0.0716], ["Er", "4f", "1/3", "2/3", 0.6553], ["I", "6h", 0.5015, 0.003, 0.25], ["I", "12k", 0.1623, 0.3246, 0.5837]], "relaxed_in": "r²SCAN+rVV10", "starting_structure": "a measured one from the Crystallography Open Database"}, "values": {"electron_mass_mₑ": 0.83, "electron_masses_by_direction_mₑ": {"in the ab plane": 0.8, "along c": 0.91}, "electron_density_of_states_mass_mₑ": 0.78, "effective_density_of_conduction_states_at_300_K_per_cm3": 1.7e+19, "conduction_bottom_at": "Γ", "distance_to_the_next_conduction_band_eV": 0.0, "hole_mass_mₑ": 1.8, "hole_masses_by_direction_mₑ": {"in the ab plane": 1.4, "along c": 4.4}, "hole_density_of_states_mass_mₑ": 2.0, "effective_density_of_valence_states_at_300_K_per_cm3": 7e+19, "valence_top_at": "Γ", "distance_to_the_next_valence_band_eV": 0.0}, "ground_state": {"method": "r²SCAN+rVV10", "program": "our DFT code", "energy_above_hull_meV_per_atom": 0, "magnetic_order_without_4f_moments": "none"}, "notes_on_the_results": {"notes": ["The remaining notes are on the crystal's structure and ground state.", "The ground state's band edges weren't searched for again with spin–orbit coupling, so its gap with that may be too wide."]}, "run_times": {"this_property": ["Our DFT code, r²SCAN+rVV10 single point with band energies, 6 runs (28 atoms, 18 k-points): from 22 s (bands at 10 k-points) to 3.0 min (bands at 320 k-points) on 16 vCPUs (AMD EPYC), summing to 9.5 min.", "BoltzTraP2, band interpolation and Boltzmann transport (28 atoms, 17 bands, 190 irreducible k-points): 6 s on 4 vCPUs (Intel Xeon).", "Together these used 2.5 vCPU-hours."]}}